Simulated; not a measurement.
{"property": "adsorption energy beyond DFT", "adsorbate": "HNMe2", "adsorbate_name": "dimethylamine", "adsorbate_formula": "C2H7N", "surface": "TiN(111), with a full layer of NH in the places of the next N", "series": ["Adsorption of ammonia and the methylamines on TiN(111), with a full layer of NH in the places of the next N, changing the number of methyl groups", "Adsorption of the secondary amines on TiN(111), with a full layer of NH in the places of the next N, changing the alkyl groups", "Adsorption of HNMe2 on NHx-ended nitrides, changing the nitride", "Adsorption of HNMe2 on TiN(111), changing how the surface is ended"], "definition": "The energy of the slab with one adsorbate, less those of the relaxed clean slab and the free adsorbate, so that a negative one means binding. It has no zero-point, thermal or spin–orbit term.", "slab": "The slab was cut from the bulk crystal, with 7 atomic layers, of which 4 are Ti. The lowest 3 are held at the bulk's places. A held layer of O covers its back. Its cell has 48 Ti, 48 N, 12 H and 12 O, and one adsorbate on one side, which is 1.08 per nm².", "structures": "A value beyond DFT is from single points on r²SCAN+rVV10's lattice and structures, and not at its own minimum. The structure with the adsorbate is the lowest found in which it stays whole, from poses that learned potentials proposed. No atom of it is within bonding distance of the surface, and it has no ordinary hydrogen bond.", "methods": {"RPA": "Exact exchange and the RPA's correlation on PBEsol's orbitals, with PAW, cutoffs of 570 eV for the orbitals and 200 eV for the response, and the DFT code's own corrections for that cutoff and for the mesh. It takes the whole slab, without spin, in a cell 26 Å high, with a shifted 2×2 mesh, and the free adsorbate in a box. The slab has Fermi–Dirac smearing of 0.1 eV.", "the functionals": "Plane-wave PAW DFT, with a dipole correction and Gaussian smearing of 0.2 eV, extrapolated to none. r²SCAN+rVV10 relaxed the slabs at a cutoff of 570 eV with a shifted 2×2 mesh, and their energies are single points with a shifted 3×3 mesh. rev-vdW-DF2 and vdW-DF2 each relaxed the lowest structure and its references again, with no search of its own (so a looser form may be lower in it) and with the slab scaled to its own lattice, at 510 eV (570 for vdW-DF2). The free adsorbate is in a box, at Γ with 0.01 eV of smearing, relaxed from a conformer that the learned potential OrbMol chose. The DFT code's cutoffs are the middle of a smooth edge, and its single points have its search for lower electronic states. The slab's runs have no spin."}, "known_errors": {"beyond DFT": "This sort of face and adsorbate is unchecked against measurements. In tests of convergence alone, a finer mesh or a higher response cutoff moved the RPA by 0.01 eV (1%) on average.", "the functionals": "This sort of face wasn't checked against measurements. On others r²SCAN+rVV10 mostly bound small adsorbates too strongly, with mean errors of 23% for atoms, radicals and CO on bare metals, 31% for other molecules there and 41% on bare conducting compounds. Against the RPA on its own structures, on Cu, Ru, Mo and TiN, r²SCAN+rVV10 bound molecules more strongly by 0.42 eV on average (44%, in 38 cases), and atoms and radicals by 0.45 eV (12%, in 17). rev-vdW-DF2 did so by 21% and 13%. In 70 random cases, two searches that were at least as thorough as this one differed by over 0.05 eV in five (by up to 1.2 eV, or about 50%), and in a sixth only one of them found a minimum with the molecule whole. So a lower structure is missed in a few per cent or more. In 25 cases, 1.3 to 2 times the area moved the energy by 0.02 eV on average (1%), and 0.19 at most. On ten metallic faces two more held layers moved CO's and O's energies by 0.06 eV on average (2%), and by 0.13 at most."}, "notes": ["The full, ordered layer is an idealised ending."], "adsorption_energy_eV": {"RPA": -0.32, "r²SCAN+rVV10": -0.43, "rev-vdW-DF2": -0.36, "vdW-DF2": -0.35}, "agreement": "All the methods agree on the sign.", "structure": {"about": "In Å, from the slab's nearest atom, with z along the outward normal.", "cell_ang": [[10.347, 0.0, 0.0], [-5.174, 8.961, 0.0], [0.0, 0.0, 31.0]], "adsorbate": ["C -1.57 0.34 2.24", "N -0.88 1.54 1.80", "C 0.51 1.54 2.24", "H -2.59 0.33 1.84", "H -1.08 -0.60 1.93", "H -1.64 0.33 3.33", "H -0.91 1.58 0.79", "H 1.02 2.42 1.83", "H 1.07 0.64 1.93", "H 0.55 1.60 3.33"], "nearest_atoms_of_the_slab": ["H 0.00 0.00 0.00", "H -0.10 3.28 0.01", "H -2.79 1.72 0.01", "N -0.07 0.14 -1.00", "H 2.52 1.63 0.02", "H -2.67 -1.36 0.02", "N -2.67 1.65 -1.00", "N -0.08 3.15 -1.00", "H 2.50 -1.37 0.02", "H -0.07 -2.85 0.02", "H 2.51 4.63 0.02", "H -5.27 0.15 0.02", "N 2.51 1.65 -0.99", "N -2.67 -1.34 -0.99", "Ti -1.80 0.16 -2.05", "Ti 0.78 1.65 -2.05", "Ti -1.80 3.14 -2.07", "H -2.66 4.61 0.02", "N 2.51 -1.34 -1.00", "N -0.08 -2.83 -1.00", "N 2.51 4.64 -1.00", "N -5.25 0.15 -1.00"]}, "run_times": ["the RPA on PBEsol's orbitals, in the DFT code, 2 runs (120 to 130 atoms): 188 to 197 s each on one H200.", "the RPA on PBEsol's orbitals, for the free adsorbate, in the DFT code (10 atoms): 26 s on one H100."]}